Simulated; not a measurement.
{"formula": "Ti2InC", "space_group": "R3m", "property": "optical response and colour of a metal", "method": {"name": "r²SCAN", "program": "dft", "known_error": "In our tests on 21 metals, its reflectance near 633 nm missed the measured one by 4 percentage points in the median, but by 19 to 28 in copper, TiN and AuAl₂, and in an earlier test by 38 in VN."}, "notes": ["The spectrum is that of independent particles, without local fields or spin–orbit coupling. The free electrons' damping isn't calculated, but taken as 0.1 eV. The transitions between bands are smeared by 0.1 eV, and their lifetimes, which would smooth peaks and dips, are left out.", "A reflectance is a flat surface's at normal incidence, and the colour is that of its mirror reflection in daylight. They and ε are means over polarisations. The film is free-standing and has that mean ε, and the sunlight is AM1.5G. The sphere is far smaller than the wavelength, and a value for a range is a mean over photon energy.", "The lowest plasmon is taken as the first energy at which ε₁ rises through zero with an ε₂ under 2, or under 5 if that zero is sharp. The strongest peak of energy loss can lie far higher. Over 8 eV ε₁ often grazes zero, so the plasmon can be many eV wide, and another zero could have counted. Its energy hasn't been tested against measurement."], "caution": "The crystal's structure or ground state is in some doubt; see the notes after the results.", "values": {"unscreened_plasma_energy_of_free_electrons_eV": 3.49, "least_unscreened_plasma_energy_over_polarisations_eV": 1.46, "polarisation_of_plasmon_and_onset": "across c", "lowest_plasmon_eV": 15.06, "interband_onset_eV": null, "reflectance_percent": {"450 nm": 46, "550 nm": 47, "633 nm": 48, "650 nm": 48}, "permittivity_at_633_nm": {"ε1": 5.9, "ε2": 18}, "interband_ε2": {"0.5 eV": 40, "0.75 eV": 42, "1 eV": 29, "1.25 eV": 22, "1.5 eV": 18, "2 eV": 18, "3 eV": 15, "5 eV": 11}, "colour_CIELAB": {"L*": 74, "a*": 0, "b*": 1, "C*": 1}, "sunlight_absorbed_by_an_opaque_piece_percent": 48, "daylight_through_a_10_nm_film_percent": 25, "width_of_hyperbolic_range_eV": 0.04, "absorption_of_a_small_sphere_in_water_um2_per_um3": {"400 to 700 nm": 13, "700 to 1350 nm": 5.8}, "mean_interband_ε2_from_800_to_2500_nm": 30}, "structure": {"cell": {"a": 3.126, "c": 21.318}, "sites": [["Ti", "3a", 0, 0, 0], ["Ti", "3a", 0, 0, 0.2289], ["In", "3a", 0, 0, 0.4479], ["C", "3a", 0, 0, 0.6155]], "relaxed_in": "r²SCAN", "starting_structure": "a calculated one from the Alexandria database"}, "ground_state": {"method": "r²SCAN", "program": "dft", "energy_above_hull_meV_per_atom": 28, "magnetic_order": "none"}, "notes_on_the_results": {"notes": ["The free electrons' plasma energy is 3.49 eV (4.2 across c and 1.5 along c). The plasmon is given for light polarised across c, where the crystal conducts best. That polarisation's ε₁ first rises through zero at 1.48 eV, but with an ε₂ of 16 that is too damped to count as a plasmon. The lowest zero that is sharp, or has little loss, is the plasmon at 15.06 eV.", "Up to 8 eV, the mean ε₂ of the transitions between bands has local peaks of 43 at 0.6 eV and 12 at 6.1 eV. For light polarised across c, the ε₂ of the transitions between bands is already over 1 at 0.3 eV, the lowest energy that is looked at, so no onset is given. A clear window, in which it stays under 1 just above the plasmon, is looked for only where the plasmon lies under 5 eV.", "At 633 nm, depending on the polarisation, it reflects 47% across c and 50% along c, a contrast of 3 points.", "The absorption of a small sphere of it in water has no strong, clear peak between 0.5 and 5 eV, but rises to 50 μm² per μm³ by 5 eV. The sphere's plasmon needs ε₁ near −3.5 and a small ε₂.", "From 0.3 eV, the lowest energy that is looked at, to 1.47 eV, ε₁ is negative for one polarisation and positive for another, and that is the widest of several such stretches. But to count as hyperbolic it has to be larger in size than ε₂ in both, and no such range is 0.05 eV wide. Within that stretch it comes nearest at 0.30 eV, where ε is −102 + 78i across c and 28 + 14i along c.", "The remaining notes are on the crystal's structure and ground state.", "The crystal lies 28 meV per atom above another structure of this formula, one from the Materials Project in space group P6_3/mmc."]}, "run_times": {"this_property": ["r²SCAN single point with independent-particle optics (4 atoms, 968 k-points, 51 bands, k·p interpolation between the k-points): 31 s on 4 vCPUs (AMD EPYC)."]}}